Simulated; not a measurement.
{"formula": "EuMg2OsH8", "space_group": "P-3m1", "property": "band gap", "method": {"name": "HSE06, without phonons or spin–orbit coupling", "program": "our DFT code", "known_error": "In our tests on three rock-salt chalcogenides of divalent europium, HSE06's gap was 1 to 1.5 eV narrower than the measured one, and we have no test on its other compounds."}, "notes": ["The least direct gap is taken within one spin.", "With divalent europium this gap depends on the code: VASP's is usually about 0.3 eV narrower than our DFT code's.", "HSE06 with spin–orbit coupling isn't set up here for magnets.", "Spin–orbit coupling, which is left out, may change this gap.", "The remaining notes are on the crystal's structure and ground state.", "r²SCAN can make the volume of a compound of divalent Eu 5% too small.", "r²SCAN puts europium's filled 4f states too high, so the real gap may be much wider than r²SCAN's.", "r²SCAN can choose the wrong magnetic order, or give one to a crystal that really has none."], "values": {"band_gap_eV": 2.11, "gap_type": "indirect", "valence_top_at": "A", "conduction_bottom_at": "M", "least_direct_gap_eV": 2.47, "least_direct_gap_at": "M", "band_gap_with_spin_orbit_eV": null}, "structure": {"cell": {"a": 4.608, "c": 6.58}, "sites": [["Eu", "1a", 0, 0, 0], ["Mg", "2d", "1/3", "2/3", 0.3689], ["Os", "1b", 0, 0, 0.5], ["H", "2d", "1/3", "2/3", 0.0779], ["H", "6i", 0.1678, 0.8322, 0.6574]], "relaxed_in": "r²SCAN", "starting_structure": "a calculated one from the Alexandria database"}, "ground_state": {"method": "r²SCAN", "program": "our DFT code", "energy_above_hull_meV_per_atom": 0, "band_gap_eV": 0.35, "band_gap_with_spin_orbit_eV": 0.19, "magnetic_order": "ferromagnetic"}, "notes_on_the_results": {"notes": ["Both edges belong to the majority spin."]}, "run_times": {"this_property": ["Our DFT code, HSE06 single point (12 atoms, 72 k-points, spin-polarised): 11 s on 16 vCPUs (Intel Xeon)."]}}